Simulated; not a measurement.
{"formula": "NaAlF4", "space_group": "Cmcm", "property": "dielectric response", "method": {"name": "r²SCAN perturbation theory, at 0 K", "program": "dft", "known_error": "In our tests against measurements, in r²SCAN, electronic permittivities of main-group and closed-shell compounds were typically 4% too high (65 crystals)."}, "notes": ["The indices and the reflectance, at normal incidence, hold well below the gap and above the vibrations, and the polarisability is by Clausius and Mossotti's relation. A single permittivity is a mean over directions, and the single index and the reflectance follow from the mean electronic permittivity. The principal indices are listed lowest first, and the birefringence is their spread.", "Tensors have x along a and y in the plane of a and b, and a Born tensor is that of the atom at its site's listed position, with a row for each direction of the field. An element's sites are numbered in the structure's order.", "The listed frequencies are harmonic, at Γ and transverse, with each degenerate set given once. Stability away from Γ wasn't calculated.", "The remaining notes are on the crystal's structure and ground state.", "The gap of a halide in r²SCAN is typically 25 to 35% too narrow, by our tests."], "caution": "Some of these results are doubtful; see the notes after them.", "values": {"static_permittivity": null, "electronic_permittivity": 1.83, "ionic_permittivity": null, "refractive_index": 1.35, "principal_refractive_indices": [1.349, 1.35, 1.355], "birefringence": 0.005, "reflectance_below_the_gap": 0.022, "electronic_polarisability_Å3_per_formula_unit": 3.65, "static_permittivity_tensor": null, "electronic_permittivity_tensor": [[1.84, 0, 0], [0, 1.82, 0], [0, 0, 1.82]], "born_charges_e": [{"site": "Na", "mean": 1.07, "tensor": [[1.06, 0, 0], [0, 1.06, 0], [0, 0, 1.08]]}, {"site": "Al", "mean": 2.86, "tensor": [[2.95, 0, 0], [0, 2.8, 0], [0, 0, 2.82]]}, {"site": "F1", "mean": -1.01, "tensor": [[-0.71, 0, 0], [0, -1.13, -0.46], [0, -0.47, -1.18]]}, {"site": "F2", "mean": -1.01, "tensor": [[-1.62, 0, 0], [0, -0.69, 0], [0, 0, -0.71]]}, {"site": "F3", "mean": -0.96, "tensor": [[-0.84, 0, 0], [0, -1.02, -0.18], [0, -0.18, -1.01]]}], "infrared_active_frequencies_cm-1": [21, 173, 176, 184, 233, 237, 271, 339, 344, 363, 396, 464, 586, 607, 638, 653], "permittivity_that_each_adds": null, "other_optical_frequencies_cm-1": [132, 159, 169, 207, 219, 221, 222, 224, 244, 256, 307, 329, 401, 444, 614, 632, 688], "highest_polar_longitudinal_frequency_cm-1": 751}, "structure": {"cell": {"a": 3.622, "b": 14.913, "c": 5.251}, "sites": [["Na", "4c", 0, 0.3046, 0.25], ["Al", "4c", 0, 0.0852, 0.25], ["F", "4a", 0, 0, 0], ["F", "4c", 0, 0.581, 0.25], ["F", "8f", 0, 0.1701, 0.487]], "relaxed_in": "r²SCAN", "starting_structure": "a measured one from the Crystallography Open Database"}, "ground_state": {"method": "r²SCAN", "program": "dft", "energy_above_hull_meV_per_atom": 2, "magnetic_order": "none"}, "notes_on_the_results": {"notes": ["The static permittivity is too unsure to count as a result. A polar vibration, at 21 cm⁻¹, is too near zero to tell whether the crystal would distort, since for such a vibration a real frequency under 29 cm⁻¹ can't be told from an imaginary one. As calculated, the static permittivity would be 4.58 along a, 5.17 along b and 8.03 along c, with a mean of 5.93. The polar vibrations' mean frequency, weighted by what each adds and taken over inverse squares, is only roughly 40 cm⁻¹.", "The lowest optical vibration's kinetic energy is 92% F, and the highest one's 56% Al and 44% F.", "The structure's symmetry forbids piezoelectricity."]}, "run_times": {"this_property": ["r²SCAN DFPT Γ-point phonons, permittivity and Born charges with their ground state (12 atoms, 80 k-points, further k-points of its own for the field's response): 22 s on 16 vCPUs (Intel Xeon)."]}}